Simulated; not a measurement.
{"formula": "Y5Cu", "space_group": "P4/mmm", "property": "magnetic ground state among collinear orders", "method": {"name": "r²SCAN", "program": "dft", "known_error": "On metals with no moment on V to Ni or in an f shell in our tests, it told rightly whether a magnet has a net moment or is an antiferromagnet in 4 of 7, gave moments to 7 of 18 that have no magnetic order, and made weak magnets' moments several times too large. Its competing phases and elements may have used any of our builds. Put on one zero, their energies agreed within 0.13 meV per atom in nine of ten, but about one magnetic run in fifty ended in another state."}, "notes": ["The moments are spins alone, and a site's is that within a sphere whose radius is about 0.4 of its atom's shortest bond.", "A label such as Y1 counts that element's sites, in the structure's order.", "r²SCAN can give a metal moments that are too large, or that the real one lacks, and can choose the wrong order."], "caution": "Some of these results are doubtful; see the notes after them.", "structure": {"cell": {"a": 3.553, "c": 13.918}, "sites": [["Y", "1a", 0, 0, 0], ["Y", "2g", 0, 0, 0.38], ["Y", "2h", 0.5, 0.5, 0.1869], ["Cu", "1d", 0.5, 0.5, 0.5]], "relaxed_in": "r²SCAN", "starting_structure": "a calculated one from the Alexandria database"}, "values": {"magnetic_order": "antiferromagnetic", "kind_of_order_is_decided_in_this_method": true, "net_moment_μB_per_formula_unit": 0.0, "site_moments_μB": {"Y1": [0.29, -0.29], "Y2": [0.1, -0.1], "Y3": [0.04, -0.04]}, "list_of_orders": [{"order": "the ground state's order (spins opposed in half of the Y1–Y1 pairs at 3.57 Å)", "energy_meV_per_magnetic_atom": -52}, {"order": "spins opposed in none of the Y2–Y2 pairs at 3.36 Å, none of the Y1–Y1 pairs at 3.57 Å, none of the Y3–Y3 pairs at 3.57 Å and all of the Y1–Y3 pairs at 3.62 Å (0.2 μB on Y)", "energy_meV_per_magnetic_atom": 0}, {"order": "spins opposed in half of the Y1–Y1 pairs at 3.57 Å, half of the Y3–Y3 pairs at 3.57 Å and half of the Y1–Y3 pairs at 3.62 Å", "energy_meV_per_magnetic_atom": 21}, {"order": "spins opposed in all of the Y2–Y2 pairs at 3.36 Å, none of the Y1–Y1 pairs at 3.57 Å, none of the Y3–Y3 pairs at 3.57 Å and all of the Y1–Y3 pairs at 3.62 Å", "energy_meV_per_magnetic_atom": 39}]}, "ground_state": {"method": "r²SCAN", "program": "dft", "energy_above_hull_meV_per_atom": 59}, "notes_on_the_results": {"notes": ["By their coarse meshes of k-points, the list's energies can be several meV off.", "Spins are opposed in half of the Y1–Y1 pairs at 3.55 Å and in all at 5.02 Å. The spins form alternating (101) layers, 3.4 Å apart.", "This is the lowest state found from 30 collinear starts. The list's distances and energies, per magnetic atom, are from rougher runs with fewer k-points, on the structure relaxed from parallel spins. With the two compared states relaxed and with the full k-points, this state lies 68 meV per magnetic atom below the state that parallel spins led to. Some spins of a parallel start turned over by themselves, so there is no relaxed parallel state to compare with. One of the rougher runs did end with its spins parallel (0.2 to 0.6 μB on only 4/5 of the Y), at +50 on the list's scale. The list leaves out further states, from +3.5 up. The atoms that count as magnetic here are 1/5 of the Y.", "In its magnetic order, a distortion shifts atoms by up to 0.01 Å, which is averaged out in the structure that is given."]}}